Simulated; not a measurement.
{"formula": "InSbTe2", "space_group": "R3m", "property": "lattice thermal conductivity", "of": {"temperature_K": 300}, "method": {"name": "the phonons' Boltzmann equation with three-phonon, four-phonon and isotope scattering but none by electrons, and wave-like tunnelling between branches, on forces from r²SCAN+rVV10", "program": "The DFT code, phono3py 4.13 and FourPhonon 1.3, with our own scripts for the force constants", "known_error": "In our test of r²SCAN near 300 K on 7 crystals with such strongly damped phonons, it was typically a factor of 1.4 from the measured value, and mostly too low. None of those was a metal or a magnet, or held hydrogen."}, "notes": ["The crystal is taken as perfectly ordered, and any mixing of its elements on one kind of site, as in a solid solution, would usually lower the conductivity, and greatly if their masses differ widely.", "The conductivity is a mean over directions, for the perfect lattice as it is at 0 K, whether or not that survives to this temperature.", "The force constants were fitted to the forces in 150 randomly displaced supercells, without the long-range forces of Born charges, which need a gap.", "The strongest bonds set the cubic forces' share, which says little of a loosely held atom.", "The carriers' medians are weighted by the heat that each mode carries, and that of the free path needn't be the product of the other two. These medians follow whichever modes still carry the heat, so more scattering can raise them.", "Branches are counted from the lowest at each wavevector.", "The phonons' mesh has 3,969 wavevectors, and a listed mode's share of the heat is that of all its equivalent wavevectors together. The modes nearest Γ also stand for the longer waves that the mesh misses, so their shares, and those of the lowest frequencies, depend on the mesh. The four-phonon rates are sampled at random, so the lifetime and share of a mode that is scattered mostly that way can be far off.", "Tunnelling between branches is in the conductivity, and is left out of the shares of the heat and of the medians.", "The grains' walls are taken to scatter every phonon. The values by axis within one grain have the bulk crystal's tunnelling.", "An element's sites are numbered in the order in which the structure lists them.", "The heat capacity and the diffusivity too are the vibrations' alone.", "The supercells' electrons are smeared by 0.2 eV, which weakens any anomaly that comes from the Fermi surface.", "Wavevectors q are in the reciprocal axes of the conventional cell.", "The values leave out spin–orbit coupling."], "caution": "Some of these results are doubtful; see the notes after them.", "structure": {"cell": {"a": 4.329, "c": 24.197}, "sites": [["In", "3a", 0, 0, 0], ["Sb", "3a", 0, 0, 0.1735], ["Te", "3a", 0, 0, 0.5848], ["Te", "3a", 0, 0, 0.7681]], "relaxed_in": "r²SCAN+rVV10", "starting_structure": "a calculated one from the Alexandria database"}, "values": {"conductivity_W_per_m_K": 0.64, "conductivity_by_axis_W_per_m_K": {"a": 0.77, "b": 0.77, "c": 0.39}, "isotopically_pure_conductivity_W_per_m_K": 0.64, "conductivity_in_100_nm_grains_W_per_m_K": 0.57, "conductivity_by_axis_within_one_100_nm_grain_W_per_m_K": {"a": 0.69, "b": 0.69, "c": 0.34}, "frequency_below_which_heat_is_carried_in_100_nm_grains_cm-1": {"50%": 35, "90%": 109}, "percent_of_heat_by_the_lowest_three_branches_in_100_nm_grains": 67, "lattice_thermal_diffusivity_mm2_per_s": 0.51, "isochoric_heat_capacity_MJ_per_m3_K": 1.25, "heat_carriers": {"median_free_path_nm": 4.6, "median_speed_km_per_s": 1.3, "median_lifetime_ps": 4.2, "percent_of_heat_capacity_that_carries_half_the_heat": 3.3}, "frequency_below_which_heat_is_carried_cm-1": {"50%": 32, "90%": 106}, "percent_of_heat_by_frequency_cm-1": {"0 to 20": 31, "20 to 40": 33, "40 to 60": 10, "60 to 80": 8, "80 to 100": 7, "100 to 120": 8, "over 120": 4}, "percent_of_heat_by_branch": {"1": 25, "2": 26, "3": 20, "4": 2, "5": 3, "6": 3, "7 to 12": 22}, "modes_that_carry_the_most_heat": [{"branch": 3, "at": "q = (1/21, 0, 0)", "equivalent_wavevectors": 6, "frequency_cm-1": 11, "speed_km_per_s": 2.7, "lifetime_ps": 37, "percent_of_heat": 4.1}, {"branch": 2, "at": "q = (1/21, 0, 0)", "equivalent_wavevectors": 6, "frequency_cm-1": 6, "speed_km_per_s": 1.5, "lifetime_ps": 86, "percent_of_heat": 3.0}, {"branch": 1, "at": "q = (1/21, 0, 1/3)", "equivalent_wavevectors": 6, "frequency_cm-1": 9, "speed_km_per_s": 1.5, "lifetime_ps": 53, "percent_of_heat": 1.8}, {"branch": 3, "at": "q = (1/21, 1/21, 0)", "equivalent_wavevectors": 6, "frequency_cm-1": 19, "speed_km_per_s": 2.5, "lifetime_ps": 16, "percent_of_heat": 1.2}, {"branch": 3, "at": "q = (1/21, 0, 1/3)", "equivalent_wavevectors": 6, "frequency_cm-1": 16, "speed_km_per_s": 2.6, "lifetime_ps": 13, "percent_of_heat": 1.2}, {"branch": 3, "at": "q = (0, 0, 1/3)", "equivalent_wavevectors": 2, "frequency_cm-1": 13, "speed_km_per_s": 2.8, "lifetime_ps": 24, "percent_of_heat": 1.2}, {"branch": 2, "at": "q = (0, 1/21, 1/3)", "equivalent_wavevectors": 6, "frequency_cm-1": 9, "speed_km_per_s": 1.4, "lifetime_ps": 37, "percent_of_heat": 1.1}, {"branch": 3, "at": "q = (0, 1/21, 1/3)", "equivalent_wavevectors": 6, "frequency_cm-1": 17, "speed_km_per_s": 2.6, "lifetime_ps": 9.9, "percent_of_heat": 1.0}], "heat_capacity_weighted_anharmonic_linewidth_percent_of_frequency": 4.7, "cubic_forces_at_classical_thermal_displacements_percent_of_harmonic": 26, "four_phonon_percent_of_heat_carrying_phonons_scattering": 19, "tunnelling_percent_of_conductivity": 17}, "ground_state": {"method": "r²SCAN+rVV10", "program": "dft", "energy_above_hull_meV_per_atom": 135, "magnetic_order": "none"}, "notes_on_the_results": {"notes": ["In r²SCAN+rVV10 the crystal has no gap, or one of under 0.1 eV. Heat that electrons carry, which is most of a good metal's, is left out, and so is their scattering of phonons. In our test, InAs, InSb and black phosphorus, whose calculated gaps are under 0.1 eV, came within 13% of their measured conductivities. Cu, TiC and θ-TaN came within 15% of the lattice's part in published calculations that have that scattering, but W was 4 times as high. Al was about 2 to 3.5 times as high as published even without it. TiN, HfN, TaC and NbC, which were checked for their high values, were 4 to 9 times as high as published lattice parts.", "The conductivity would be 23% higher without four-phonon scattering, and 2% lower in the relaxation-time approximation.", "Our own correction for the longest sound waves, which phono3py's mesh samples poorly, gives 6% of the conductivity.", "Tunnelling isn't calculated again for the mean values without four-phonon scattering, with one isotope of each element and in grains, but is held at 0.11 W/(m K).", "By the fitted force constants, the lowest optical mode at Γ is 53 cm⁻¹, moving the atoms mostly along c, with 66% of its kinetic energy on In and 34% on Te (25% on Te2); and the lowest mode of the waves that double the cell, at q = (0, 0, 3/2), is 23 cm⁻¹, moving the atoms mostly perpendicular to c, with 53% of its kinetic energy on Te (27% on Te1 and 26% on Te2), 30% on Sb and 18% on In. Under 40 cm⁻¹ the fit can be off by tens of cm⁻¹, and can hide a weak instability.", "At 300 K its phonons are strongly damped. Heat then also shifts their frequencies, which is left out, and can change the value by a third or more.", "A separate calculation of its harmonic spectrum, by frozen waves, found no imaginary mode at its own wavevectors.", "The remaining notes are on the crystal's structure and ground state.", "Another structure of this formula, one built by analogy with a form of TlSbTe₂, in space group R-3m, lies 47 meV per atom below the crystal."]}, "run_times": {"this_property": ["Drawing of randomly displaced supercells: 1 s on 4 vCPUs (AMD EPYC).", "r²SCAN+rVV10 single point, 154 runs: from 9 s (16 atoms, 3×3×3 k-mesh) to 71 s (32 atoms, 60 k-points) on 16 vCPUs, summing to 53 min.", "phono3py and FourPhonon, phonon Boltzmann transport with three-phonon scattering and randomly sampled four-phonon processes, after a fit of force constants to given forces (4 atoms, 3,969 three-phonon q-points): 5.0 min on 16 vCPUs (AMD EPYC).", "Together these used 15 vCPU-hours."]}}